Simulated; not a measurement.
{"formula": "MgZn2S3", "space_group": "Imm2", "property": "point defect", "of": {"defect": "S on Zn's site"}, "method": {"name": "HSE06 supercell at one k-point, with the atoms held where r²SCAN left them after a search in PBEsol, and corrected for its size", "program": "VASP 6.6.1, with our DFT code for the band gap and the permittivities, and pydefect 0.10.1 for the correction", "known_error": "This sort of defect wasn't checked systematically, but donors' levels deeper than 0.1 eV were 0.3 eV from measured ones on average, and anion vacancies' 0.5 eV."}, "notes": ["Charges from +4 to −2 were calculated, in a supercell of 48 atoms whose images lie 9.5 Å apart. There, at one mean-value k-point, away from Γ, VASP relaxed 28 defect structures with PBEsol, and then, with r²SCAN, the best at each charge that the defect held. A relaxation stops, often at its first step in the second functional, once it is predicted to gain under 4 meV more in the first or 8 meV in the second, and that gain is counted. One that runs out of steps may have up to 50 meV left. The size correction (after Kumagai and Oba) uses a static permittivity of 7.7 to 7.9 by axis.", "VASP then ran HSE06 on six of the defect's structures and on the perfect cell, with the atoms held. Those are the states that were stable in r²SCAN or might become so, and the hybrid hasn't tested any other charge. The valence-band top is the perfect cell's highest level, moved by r²SCAN's step from its k-point to the true top, and the gap of 3.7 eV is HSE06's by our DFT code.", "Only the nearest neighbours are listed, so longer bonds may be left out.", "The remaining notes are on the crystal's structure and ground state.", "The gap in r²SCAN is typically 20 to 30% too narrow, by our tests."], "caution": "Some of these results are doubtful; see the notes after them.", "values": {"host_band_gap_eV": 3.69, "stable_charges": [2, 1, 0, -1, -2], "transition_levels": [{"charges": "+2/+1", "above_valence_band_eV": 0.41, "below_conduction_band_eV": 3.28}, {"charges": "+1/0", "above_valence_band_eV": 0.7, "below_conduction_band_eV": 2.99}, {"charges": "0/-1", "above_valence_band_eV": 2.0, "below_conduction_band_eV": 1.69}, {"charges": "-1/-2", "above_valence_band_eV": 2.62, "below_conduction_band_eV": 1.07}]}, "structure": {"cell": {"a": 3.869, "b": 11.63, "c": 5.489}, "sites": [["Mg", "2a", 0, 0, 0], ["Zn", "4d", 0, 0.3315, 0.001], ["S", "2b", 0, 0.5, 0.2335], ["S", "4d", 0, 0.1716, 0.2585]], "relaxed_in": "r²SCAN", "starting_structure": "a calculated one from the Alexandria database"}, "ground_state": {"method": "r²SCAN", "program": "our DFT code", "energy_above_hull_meV_per_atom": 21, "magnetic_order": "none"}, "notes_on_the_results": {"notes": ["As the Fermi level rises through the gap, the defect's charge goes from +2 to +1, then 0, then −1, then −2. (+2/+1) lies 0.41 eV above the valence-band top and 3.28 eV below the conduction-band bottom. (+1/0) lies 0.70 eV above the valence-band top and 2.99 eV below the conduction-band bottom. (0/−1) lies 2.00 eV above the valence-band top and 1.69 eV below the conduction-band bottom. (−1/−2) lies 2.62 eV above the valence-band top and 1.07 eV below the conduction-band bottom.", "Counting from the valence-band top, the study from r²SCAN's energies, in the same gap, has (+2/+1) at 0.37 eV; (+1/0) at 0.83 eV; (0/−1) at 1.97 eV; (−1/−2) at 2.68 eV.", "At a charge of +2, it has 4 S at 2.20 to 2.69 Å, where Zn had 4 S at 2.34 Å. At a charge of +1, with one unpaired electron and 71% of the atoms' spin on two S, it has 3 S at 2.26 to 2.39 Å, where Zn had 4 S at 2.34 Å (of which 1 S is now 2.95 Å away), and lies 0.5 Å off the site. At a charge of 0, it has 3 S at 2.31 to 2.44 Å, where Zn had 4 S at 2.34 Å (of which 1 S is now 3.22 Å away), and lies 0.9 Å off the site. At a charge of −1, with one unpaired electron and 54% of the atoms' spin on one S, it has 1 S at 2.08 Å, where Zn had 4 S at 2.34 Å (of which 3 S are now 2.84 to 3.36 Å away), and lies 1.2 Å off the site. At a charge of −2, it has 1 S at 2.13 Å and 1 Mg at 2.44 Å, where Zn had 4 S at 2.34 Å (of which 3 S are now 2.75 to 3.46 Å away), and lies 1.5 Å off the site, and one S atom has moved 0.9 Å away from the defect's site.", "HSE06 often makes so wide a gap too narrow, by a few tenths of an eV or, in the widest, by over 2 eV, so levels may lie further from one edge or both than is given, and one just inside the true gap may be missed.", "Another form of this crystal is 4 meV per atom lower, so this one may be unstable to a distortion that this supercell can't hold."]}, "run_times": {"this_property": ["Our DFT code, r²SCAN single point (6 atoms, 72 k-points): 8 s on 4 vCPUs (AMD EPYC).", "Our DFT code, HSE06 single point (6 atoms, 48 k-points): 18 s on 16 vCPUs (AMD EPYC).", "Our DFT code, r²SCAN single point with band energies (6 atoms, 144 k-points, bands at 4 k-points): 8 s on 4 vCPUs (AMD EPYC).", "Our DFT code, r²SCAN DFPT Γ-point phonons, permittivity and Born charges with their ground state (6 atoms, 72 k-points, further k-points of its own for the field's response): 30 s on 4 vCPUs (AMD EPYC).", "pydefect, finite-size charge corrections, 33 runs: 2 to 3 s each on 4 vCPUs, summing to 67 s.", "Its runs, timed or not, include those on the perfect crystal, and the semilocal search for the defect's structures."]}}